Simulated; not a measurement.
{"formula": "Ni3Se4O10Cl2", "space_group": "C2/m", "property": "lattice thermal conductivity", "of": {"temperature_K": 300}, "method": {"name": "the phonons' Boltzmann equation with three-phonon, four-phonon and isotope scattering but none by spins, and wave-like tunnelling between branches, on forces from r²SCAN+U", "program": "The DFT code, and phono3py 4.13, with our own scripts for the force constants, the four-phonon rates and the isotopes' scattering", "known_error": "In our test of r²SCAN near 300 K on 7 crystals with such strongly damped phonons, it was typically a factor of 1.4 from the measured value, and mostly too low. None of those was a metal or a magnet, or held hydrogen. Our first tests had four-phonon rates from the quartic constants alone. With this record's method, on r²SCAN's or r²SCAN+rVV10's forces from the DFT code, 68 crystals' conductivities near 300 K lay a median of 12% above their measured values, and missed them by a factor of 1.3 on average. Most of those have no molecular ion."}, "notes": ["The crystal is taken as perfectly ordered, and any mixing of its elements on one kind of site, as in a solid solution, would usually lower the conductivity, and greatly if their masses differ widely.", "The conductivity is a mean over directions, for the perfect lattice as it is at 0 K, whether or not that survives to this temperature.", "The force constants were fitted to the forces in 74 randomly displaced supercells, with Born charges found by perturbation theory with PBEsol+U, on the crystal as relaxed in that, with a U of 6.2 eV on Ni.", "The forces are those of the ferrimagnetic state that was calculated, at 0 K. Heat that the spins carry is left out, and so is their scattering of phonons. That scattering would lower the lattice's part, above all where the spins are disordered. In our test at 300 K, MnF₂, MnO and MnTe, and NiO and Fe₂O₃ with a U, came out at 0.7 to 1.4 times their measured conductivities, but Cr₂O₃ at 3.4 times.", "The strongest bonds set the cubic forces' share, which says little of a loosely held atom.", "The carriers' medians are weighted by the heat that each mode carries, and that of the free path needn't be the product of the other two. These medians follow whichever modes still carry the heat, so more scattering can raise them.", "Branches are counted from the lowest at each wavevector.", "The phonons' mesh has 378 wavevectors, and a listed mode's share of the heat is that of all its equivalent wavevectors together. The modes nearest Γ also stand for the longer waves that the mesh misses, so their shares, and those of the lowest frequencies, depend on the mesh. The four-phonon rates are sampled at random, so the lifetime and share of a mode that is scattered mostly that way can be far off.", "Tunnelling between branches is in the conductivity, and is left out of the shares of the heat and of the medians.", "An element's sites are numbered in the order in which the structure lists them.", "The heat capacity and the diffusivity too are the vibrations' alone.", "Wavevectors q are in the reciprocal axes of the conventional cell. After ≡ comes the shortest equivalent one.", "The remaining notes are on the crystal's structure and ground state.", "In our tests on oxides of divalent Mn or Ni, the gap in r²SCAN with a U was mostly too narrow, by up to 1.8 eV.", "r²SCAN+U can choose the wrong magnetic order, or give one to a crystal that really has none."], "caution": "Some of these results are doubtful; see the notes after them.", "values": {"conductivity_W_per_m_K": 1.4, "conductivity_by_axis_W_per_m_K": {"a": 1.3, "b": 1.5, "c": 1.4}, "principal_conductivities_W_per_m_K": [1.2, 1.5, 1.6], "isotopically_pure_conductivity_W_per_m_K": 1.4, "conductivity_in_100_nm_grains_W_per_m_K": 1.2, "conductivity_by_axis_within_one_100_nm_grain_W_per_m_K": {"a": 1.1, "b": 1.2, "c": 1.2}, "frequency_below_which_heat_is_carried_in_100_nm_grains_cm-1": {"50%": 53, "90%": 298}, "percent_of_heat_by_the_lowest_three_branches_in_100_nm_grains": 60, "lattice_thermal_diffusivity_mm2_per_s": 0.63, "isochoric_heat_capacity_MJ_per_m3_K": 2.24, "heat_carriers": {"median_free_path_nm": 11, "median_speed_km_per_s": 2.3, "median_lifetime_ps": 4.1, "percent_of_heat_capacity_that_carries_half_the_heat": 0.64}, "frequency_below_which_heat_is_carried_cm-1": {"50%": 45, "90%": 246}, "percent_of_heat_by_frequency_cm-1": {"0 to 100": 73, "100 to 200": 14, "200 to 300": 5, "300 to 400": 1, "400 to 500": 0, "500 to 600": 1, "600 to 700": 4, "over 700": 2}, "percent_of_heat_by_branch": {"1": 20, "2": 23, "3": 24, "4": 3, "5": 1, "6": 2, "7 to 57": 27}, "modes_that_carry_the_most_heat": [{"branch": 3, "at": "q = (0, 1/3, 0)", "equivalent_wavevectors": 2, "frequency_cm-1": 42, "speed_km_per_s": 4.9, "lifetime_ps": 14, "percent_of_heat": 5.2}, {"branch": 3, "at": "q = (0, 0, 1/9)", "equivalent_wavevectors": 2, "frequency_cm-1": 30, "speed_km_per_s": 4.3, "lifetime_ps": 17, "percent_of_heat": 3.8}, {"branch": 1, "at": "q = (0, 1/3, 0)", "equivalent_wavevectors": 2, "frequency_cm-1": 19, "speed_km_per_s": 2.4, "lifetime_ps": 33, "percent_of_heat": 2.8}, {"branch": 3, "at": "q = (1/7, 0, 0)", "equivalent_wavevectors": 2, "frequency_cm-1": 29, "speed_km_per_s": 4.3, "lifetime_ps": 12, "percent_of_heat": 2.6}, {"branch": 1, "at": "q = (1/7, 1/3, 0)", "equivalent_wavevectors": 4, "frequency_cm-1": 25, "speed_km_per_s": 2.4, "lifetime_ps": 18, "percent_of_heat": 2.5}, {"branch": 2, "at": "q = (1/7, 0, −1/9)", "equivalent_wavevectors": 2, "frequency_cm-1": 19, "speed_km_per_s": 2.3, "lifetime_ps": 35, "percent_of_heat": 2.2}, {"branch": 3, "at": "q = (1/7, 1/3, −1/9)", "equivalent_wavevectors": 4, "frequency_cm-1": 49, "speed_km_per_s": 4.1, "lifetime_ps": 5.8, "percent_of_heat": 2.2}, {"branch": 1, "at": "q = (0, 0, 1/9)", "equivalent_wavevectors": 2, "frequency_cm-1": 18, "speed_km_per_s": 2.6, "lifetime_ps": 26, "percent_of_heat": 2.1}], "heat_capacity_weighted_anharmonic_linewidth_percent_of_frequency": 4.0, "cubic_forces_at_classical_thermal_displacements_percent_of_harmonic": 16, "four_phonon_percent_of_heat_carrying_phonons_scattering": 33, "tunnelling_percent_of_conductivity": 23}, "structure": {"cell": {"a": 7.263, "b": 13.847, "c": 5.771, "beta": 106.79}, "sites": [["Ni", "2a", 0, 0, 0], ["Ni", "4h", 0, 0.1272, 0.5], ["Se", "8j", 0.1517, 0.338, 0.7769], ["Cl", "4i", 0.2031, 0, 0.7438], ["O", "4h", 0, 0.3879, 0.5], ["O", "8j", 0.1405, 0.1095, 0.2345], ["O", "8j", 0.1854, 0.2236, 0.7109]], "relaxed_in": "r²SCAN+U (U = 2.4 eV on Ni)", "starting_structure": "a calculated one from the Materials Project"}, "ground_state": {"method": "r²SCAN+U", "program": "dft", "energy_above_hull_meV_per_atom": 0, "magnetic_order": "ferrimagnetic"}, "notes_on_the_results": {"notes": ["The isotopes' scattering is by Tamura's formula, with each atom's density of modes from our own sum over 17,543 wavevectors, in place of phono3py's widths.", "The four-phonon rates are our own sum of the golden rule. Beside the quartic constants, their amplitude has the cubic ones in second order, which cancel much of the quartic term where stiff bonds swing.", "Resonances, which the three-phonon rates already count, are subtracted from the four-phonon ones, and a rate that then falls below zero is set to zero.", "The direction of the lowest principal value lies 24° from a.", "The conductivity along b may not be converged, since the mesh of phonons has no more wavevectors along b than the coarser one that checks it.", "The conductivity would be 52% higher without four-phonon scattering, and unchanged in the relaxation-time approximation.", "Our own correction for the longest sound waves, which phono3py's mesh samples poorly, gives 13% of the conductivity.", "The grains' walls are taken to scatter every phonon. The conductivity in grains includes 0.33 W/(m K) of tunnelling, which was calculated again with the walls' scattering added to the modes' widths. The values by axis within one grain include tunnelling.", "Tunnelling isn't calculated again for the mean values without four-phonon scattering and with one isotope of each element, but is held at 0.33 W/(m K).", "By the fitted force constants, the lowest optical mode at Γ is 71 cm⁻¹, with 43% of its kinetic energy on Se, 39% on O (29% on O1) and 10% on Ni; and the lowest mode of the waves that double the cell, at the zone-boundary point q = (1, 0, 0) ≡ (0, 1, 0), is 21 cm⁻¹, with 67% of its kinetic energy on Se and 24% on O. Under 40 cm⁻¹ the fit can be off by tens of cm⁻¹, and can hide a weak instability. A mode can be low because its atoms are heavy, so these shares needn't show which atom is held most loosely.", "At 300 K its phonons are strongly damped. Heat then also shifts their frequencies, which is left out, and can change the value by a third or more.", "A separate calculation of its harmonic spectrum, by frozen waves, found no imaginary mode at its own wavevectors."]}, "run_times": {"this_property": ["Drawing of randomly displaced supercells: 2 s on 4 vCPUs (AMD EPYC).", "r²SCAN+U single point, 78 runs (spin-polarised): from 11 s (57 atoms, 4 k-points) to 63 s (95 atoms, 6 k-points) on 16 vCPUs, summing to 39 min.", "PBEsol+U single point (19 atoms, 36 k-points, spin-polarised): 18 s on 4 vCPUs (AMD EPYC).", "PBEsol+U single point (19 atoms, 150 k-points, spin-polarised): 20 s on 16 vCPUs (AMD EPYC).", "PBEsol+U relaxation (19 atoms, 36 k-points, spin-polarised, 7 steps): 15 s on 16 vCPUs (AMD EPYC).", "PBEsol+U single point with band energies, 3 runs (19 atoms, 150 k-points, spin-polarised): from 19 s (bands at 45 k-points) to 25 s (bands at 44 k-points) on 16 vCPUs (AMD EPYC), summing to 67 s.", "PBEsol+U DFPT permittivity and Born charges with their ground state (19 atoms, 36 k-points, further k-points of its own for the field's response, spin-polarised): 69 s on 16 vCPUs (AMD EPYC).", "phono3py and our own script, phonon Boltzmann transport with three-phonon scattering and randomly sampled four-phonon processes, after a fit of force constants to given forces (19 atoms, 378 three-phonon q-points): 12 min on 16 vCPUs (AMD EPYC).", "Together these used 14 vCPU-hours."]}}